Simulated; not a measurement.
{"formula": "SrHfSi2O7", "space_group": "C2", "property": "band gap", "method": {"name": "HSE06, without phonons or spin–orbit coupling, but for the values that name the coupling", "program": "dft"}, "notes": ["The change that spin–orbit coupling makes to the gap is from HSE06 made self-consistent with it."], "values": {"band_gap_eV": 6.86, "gap_type": "direct", "valence_top_at": "Γ", "conduction_bottom_at": "Γ", "least_direct_gap_eV": 6.86, "band_gap_with_spin_orbit_eV": 6.86, "least_direct_gap_with_spin_orbit_eV": 6.86}, "structure": {"cell": {"a": 7.023, "b": 8.707, "c": 4.674, "beta": 100.18}, "sites": [["Sr", "2a", 0, 0, 0], ["Hf", "2a", 0, 0.5993, 0], ["Si", "4c", 0.2095, 0.2749, 0.4256], ["O", "2b", 0, 0.2101, 0.5], ["O", "4c", 0.1361, 0.7794, 0.276], ["O", "4c", 0.1737, 0.436, 0.2461], ["O", "4c", 0.2218, 0.6428, 0.7806]], "relaxed_in": "r²SCAN", "starting_structure": "a calculated one from the Open Quantum Materials Database"}, "ground_state": {"method": "r²SCAN", "program": "dft", "energy_above_hull_meV_per_atom": 26, "band_gap_eV": 5.74, "band_gap_with_spin_orbit_eV": 5.74, "magnetic_order": "none"}, "notes_on_the_results": {"notes": ["The remaining notes are on the crystal's structure and ground state.", "The crystal lies 26 meV per atom above another structure of this formula, one from OQMD in space group P2_1/c."], "on_the_method": {"known_error": "In our tests on 19 crystals other than halides to which it gave over 6 eV, HSE06 missed the measured gap, mostly an edge of absorption, by 0.65 eV on average, and was usually too narrow."}}, "run_times": {"this_property": ["HSE06 single point with band energies (11 atoms, 36 k-points, bands at 6 k-points): 13 s on 16 vCPUs (AMD EPYC).", "HSE06 single point (11 atoms, 24 k-points): 8 s on 16 vCPUs (AMD EPYC).", "HSE06+SOC single point (11 atoms, 24 k-points): 33 s on 16 vCPUs (AMD EPYC).", "Together these used 14 vCPU-minutes."]}}